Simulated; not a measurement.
{"material": "SrTiO₃/Ca₀.₅Pb₀.₅Hf₀.₅Ge₀.₅O₃ on SrTiO₃(001)", "family": "junctions of perovskite oxides", "design": {"substrate": "SrTiO3", "face": "001", "first": "SrTiO3", "second": "Ca0.5Pb0.5Hf0.5Ge0.5O3"}, "junction": "SrTiO₃/Ca₀.₅Pb₀.₅Hf₀.₅Ge₀.₅O₃ on SrTiO₃(001)", "structure": "perovskite", "substrate": "SrTiO₃", "face": "(001)", "method": {"program": "dft", "version": "0.2.0 for most permittivities and relaxations of superlattices", "settings": "PAW at 520 eV. Each layer is relaxed in r²SCAN as a strained bulk crystal. Its band edges are those of a dielectric-dependent hybrid, which is PBE0 with its share of exact exchange set once to the inverse of the layer's electronic permittivity in r²SCAN. r²SCAN adds the shifts from a finer k-mesh and from spin–orbit coupling. The potentials at the atoms of an r²SCAN superlattice line up the two layers, whose middles are held while the interfaces relax, and the barriers are the mean of its two interfaces'."}, "check_against_measurements": {"summary": "The barrier for holes was compared with five measured junctions (Schafranek et al., 2011; Treske et al., 2015; Baniecki et al., 2017; Kim et al., 2019; Hoffmann et al., 2026), which are too few for a verdict. Two of the five are photoemission values that their authors think 0.3 and 0.4 eV too small, and two more junctions were left out since laboratories disagree. Its mean error was 0.58 eV in a value, more than the measured values' mean size of 0.34 eV, and 0.43 eV in a change between two junctions, which beats predicting no change (0.73 eV) only through one of the five. Two barriers calculated as 1.1 eV were measured as 0.16 and 0.30 eV, and one calculated as −0.54 eV as 0.15 eV. HSE06, which hadn't been chosen beforehand, did better on the same five, with 0.37 eV in a value and 0.16 eV in a change. The barrier for electrons did worse than predicting no change, with a mean error of 1.2 eV on six junctions, whose values were derived from valence offsets and gaps, or from tunnelling fits that their authors call underestimates (Kim et al., 2017 and 2019; Cho et al., 2021). Alloys and the gaps are unchecked.", "properties": {"barrier for holes": {"bar": "missed, with too few cases, an error in a change of 0.43 eV, against a bar of 0.35 and 0.73 for predicting no change, and an error in a value of 0.58 eV, against a bar of 0.17", "least_change_taken_as_resolved": "0.75 eV"}}, "failed": {"barrier for electrons": "an error in a change of 0.83 eV, against a bar of 0.13 and 0.27 for predicting no change"}}, "warnings": "An alloy is one small ordered cell, the interfaces are undoped, and the atoms don't vibrate. Whether a layer could be grown, or would relax its strain, separate or take another structure, is untested. Each bulk layer keeps a centre of inversion, so a ferroelectric is calculated unpolarised. The superlattice's free planes can polarise. In five junctions with a titanate, barring their moves in the plane changed the r²SCAN line-up by up to 0.05 eV. Relaxed in the DFT code's r²SCAN, eleven alloys' lattice constants lay from 0.1% below to 0.8% above the interpolated ones, so an alloy's strains can be out by that much. Two B cations in equal amounts are in rock-salt order, whose gap may be far from a random alloy's. The layers share an AO plane at one interface and a BO₂ plane at the other, and the barriers are the mean of the two. Those planes leave no charge even where the cations' valences differ, so any electron gas is left out.", "definitions": "The barrier for electrons is the second layer's conduction edge less the first's, and that for holes is the first's valence edge less the second's. Of the four methods, the last is the result, and the only one that the check against measurements speaks of. The substrate only sets the lattice in the plane. Strain is positive under tension, against a lattice that in an alloy is interpolated linearly between calculated ones.", "barriers_from_the_first_layer_into_the_second_eV": {"r²SCAN": {"electrons": 2.379, "holes": -0.809}, "HSE06": {"electrons": 2.155, "holes": -1.046}, "dielectric-dependent hybrid": {"electrons": 2.274, "holes": -0.846}, "that hybrid with spin–orbit coupling": {"electrons": 1.829, "holes": -0.852}}, "calculated_alignment": "staggered (type II)", "layers": [{"material": "SrTiO₃", "is_an_ordered_model_of_an_alloy": false, "strains_along_the_cell_vectors_in_the_plane_percent": [0.0, 0.0], "principal_strains_in_the_plane_percent": [0.0, 0.0], "strain_along_the_growth_percent": -0.07, "mean_bonds_A": {"Ti–O": 1.955}, "mean_B_O_B_angles_degrees": {"in the plane": 174.8, "across the plane": 172.7}, "electronic_permittivity_r2scan": 5.65, "share_of_exact_exchange": 0.177, "orbitals_of_the_edges_r2scan": {"valence": {"O 2p": 0.995, "Ti 3d": 0.005}, "conduction": {"Ti 3d": 1.0}}, "gap_eV": {"r²SCAN": 2.306, "HSE06": 3.384, "dielectric-dependent hybrid": 3.457, "that hybrid with spin–orbit coupling": 3.447}, "structure_before_relaxing_A": {"symbols": ["O", "O", "O", "O", "O", "O", "O", "O", "O", "O", "O", "O", "Ti", "Ti", "Ti", "Ti", "Sr", "Sr", "Sr", "Sr"], "cell": [[5.524, 0.0, 0.0], [0.0, 5.524, 0.0], [0.0, 0.0, 7.812]], "positions": [[1.2429, 1.5191, -0.195303], [4.0049, 1.2429, 0.195303], [1.5191, 4.2811, -0.195303], [4.2811, 4.0049, 0.195303], [0.276196, 0.0, 1.953], [2.485804, 2.762, 1.953], [1.2429, 1.5191, 4.101303], [4.0049, 1.2429, 3.710697], [1.5191, 4.2811, 4.101303], [4.2811, 4.0049, 3.710697], [-0.276196, 0.0, 5.859], [3.038196, 2.762, 5.859], [0.0, 0.0, 0.0], [2.762, 2.762, 0.0], [0.0, 0.0, 3.906], [2.762, 2.762, 3.906], [2.762, 0.0, 1.953], [0.0, 2.762, 1.953], [2.762, 0.0, 5.859], [0.0, 2.762, 5.859]]}, "structure_after_relaxing_A": {"symbols": ["O", "O", "O", "O", "O", "O", "O", "O", "O", "O", "O", "O", "Ti", "Ti", "Ti", "Ti", "Sr", "Sr", "Sr", "Sr"], "cell": [[5.524, 0.0, 0.0], [0.0, 5.524, 0.0], [0.0, 0.0, 7.806598]], "positions": [[1.380011, 1.382032, 7.718395], [4.142011, 1.379968, 0.088204], [1.381989, 4.144032, 7.718395], [4.143989, 4.141968, 0.088204], [0.123908, 0.000296, 1.95165], [2.638092, 2.762296, 1.95165], [1.380011, 1.382032, 3.991503], [4.142011, 1.379968, 3.815095], [1.381989, 4.144032, 3.991503], [4.143989, 4.141968, 3.815095], [5.400092, -0.000296, 5.854949], [2.885908, 2.761704, 5.854949], [0.0, -0.0, -0.0], [2.762, 2.762, -0.0], [0.0, -0.0, 3.903299], [2.762, 2.762, 3.903299], [2.764419, -0.000317, 1.95165], [-0.002419, 2.761683, 1.95165], [2.759581, 0.000317, 5.854949], [0.002419, 2.762317, 5.854949]]}}, {"material": "Ca₀.₅Pb₀.₅Hf₀.₅Ge₀.₅O₃", "is_an_ordered_model_of_an_alloy": true, "strains_along_the_cell_vectors_in_the_plane_percent": [-0.27, -0.27], "principal_strains_in_the_plane_percent": [-0.27, -0.27], "strain_along_the_growth_percent": 0.41, "mean_bonds_A": {"Hf–O": 2.068, "Ge–O": 1.901}, "mean_B_O_B_angles_degrees": {"in the plane": 161.8, "across the plane": 160.9}, "electronic_permittivity_r2scan": 4.81, "share_of_exact_exchange": 0.208, "orbitals_of_the_edges_r2scan": {"valence": {"O 2p": 0.725, "Pb 6s": 0.268}, "conduction": {"O 2s": 0.124, "O 2p": 0.113, "Hf 6s": 0.015, "Hf 5d": 0.142, "Ge 4p": 0.018, "Ca 4s": 0.055, "Pb 6p": 0.525}}, "gap_eV": {"r²SCAN": 3.876, "HSE06": 4.494, "dielectric-dependent hybrid": 4.886, "that hybrid with spin–orbit coupling": 4.424}, "structure_before_relaxing_A": {"symbols": ["O", "O", "O", "O", "O", "O", "O", "O", "O", "O", "O", "O", "Hf", "Ge", "Ge", "Hf", "Ca", "Pb", "Ca", "Pb"], "cell": [[5.524, 0.0, 0.0], [0.0, 5.524, 0.0], [0.0, 0.0, 7.846757]], "positions": [[1.2429, 1.5191, -0.196152], [4.0049, 1.2429, 0.196152], [1.5191, 4.2811, -0.196152], [4.2811, 4.0049, 0.196152], [0.276224, 0.0, 1.961689], [2.485776, 2.762, 1.961689], [1.2429, 1.5191, 4.11953], [4.0049, 1.2429, 3.727226], [1.5191, 4.2811, 4.11953], [4.2811, 4.0049, 3.727226], [-0.276224, 0.0, 5.885067], [3.038224, 2.762, 5.885067], [0.0, 0.0, 0.0], [2.762, 2.762, 0.0], [0.0, 0.0, 3.923378], [2.762, 2.762, 3.923378], [2.762, 0.0, 1.961689], [0.0, 2.762, 1.961689], [2.762, 0.0, 5.885067], [0.0, 2.762, 5.885067]]}, "structure_after_relaxing_A": {"symbols": ["O", "O", "O", "O", "O", "O", "O", "O", "O", "O", "O", "O", "Hf", "Ge", "Ge", "Hf", "Ca", "Pb", "Ca", "Pb"], "cell": [[5.524, 0.0, 0.0], [0.0, 5.524, 0.0], [-0.026437, -0.046743, 7.866191]], "positions": [[1.291694, 1.519509, 7.696847], [3.886335, 1.244336, 0.275852], [1.611229, 4.232921, 7.590339], [4.20587, 3.957748, 0.169344], [0.346839, -0.079875, 2.049337], [2.501649, 2.911088, 1.883231], [1.190427, 1.410062, 4.104498], [4.019413, 1.129027, 3.639563], [1.478151, 4.34823, 4.226628], [4.307137, 4.067195, 3.761693], [5.150724, 0.033132, 5.816854], [2.995915, 2.566169, 5.98296], [0.0, -0.0, -0.0], [2.762, 2.762, -0.0], [-0.013218, -0.023371, 3.933095], [2.748782, 2.738629, 3.933095], [2.762829, -0.14284, 1.953858], [-0.04611, 2.691577, 1.972069], [2.734734, 0.096098, 5.912333], [0.019673, 2.78568, 5.894122]]}}], "superlattice": {"thicknesses_A": {"Ca₀.₅Pb₀.₅Hf₀.₅Ge₀.₅O₃": 21.6, "SrTiO₃": 25.4}, "atoms_held": [1, 3, 6, 8, 11, 14, 17, 20, 23, 26, 29, 31, 34, 36, 39, 42, 45, 48, 51, 53, 56, 59, 63, 66, 70, 73, 76, 79, 82, 85, 89, 92, 95, 98, 102, 105, 108, 111, 115, 118], "structure_before_relaxing_A": {"symbols": ["O", "O", "O", "O", "O", "O", "O", "O", "O", "O", "O", "O", "O", "O", "O", "O", "O", "O", "O", "O", "O", "O", "O", "O", "O", "O", "O", "O", "O", "O", "O", "O", "O", "Hf", "Hf", "Hf", "Ge", "Ge", "Ge", "Ge", "Ge", "Hf", "Hf", "Hf", "Ca", "Ca", "Ca", "Pb", "Pb", "Pb", "Ca", "Ca", "Pb", "Pb", "Pb", "O", "O", "O", "O", "O", "O", "O", "O", "O", "O", "O", "O", "O", "O", "O", "O", "O", "O", "O", "O", "O", "O", "O", "O", "O", "O", "O", "O", "O", "O", "O", "O", "O", "O", "O", "O", "O", "O", "O", "Ti", "Ti", "Ti", "Ti", "Ti", "Ti", "Ti", "Ti", "Ti", "Ti", "Ti", "Ti", "Ti", "Sr", "Sr", "Sr", "Sr", "Sr", "Sr", "Sr", "Sr", "Sr", "Sr", "Sr", "Sr", "Sr"], "cell": [[5.524, 0.0, 0.0], [0.0, 5.524, 0.0], [-0.072702, -0.128543, 47.003469]], "positions": [[1.245429, 1.437709, 46.834125], [1.291694, 1.519509, 7.696847], [1.265257, 1.472766, 15.563038], [3.859898, 1.197593, 8.142043], [3.833461, 1.15085, 16.008234], [1.564964, 4.151121, 46.727617], [1.611229, 4.232921, 7.590339], [1.584792, 4.186178, 15.45653], [4.179433, 3.911005, 8.035535], [4.152996, 3.864262, 15.901726], [0.346839, 5.444125, 2.049337], [0.320402, 5.397382, 9.915528], [0.293965, 5.350639, 17.781719], [2.501649, 2.911088, 1.883231], [2.475212, 2.864345, 9.749422], [2.448775, 2.817602, 17.615613], [1.190427, 1.410062, 4.104498], [1.16399, 1.363319, 11.970689], [1.137553, 1.316576, 19.83688], [4.019413, 1.129027, 3.639563], [3.992976, 1.082284, 11.505754], [3.966539, 1.035541, 19.371945], [1.478151, 4.34823, 4.226628], [1.451714, 4.301487, 12.092819], [1.425277, 4.254744, 19.95901], [4.307137, 4.067195, 3.761693], [4.2807, 4.020452, 11.627884], [4.254263, 3.973709, 19.494075], [5.150724, 0.033132, 5.816854], [5.124287, -0.013611, 13.683045], [2.995915, 2.566169, 5.98296], [2.969478, 2.519426, 13.849151], [2.943041, 2.472683, 21.715342], [-0.0, -0.0, 0.0], [5.497563, 5.477257, 7.866191], [5.471126, 5.430514, 15.732382], [2.735563, 2.715257, 7.866191], [2.709126, 2.668514, 15.732382], [5.510782, 5.500629, 3.933095], [5.484345, 5.453886, 11.799286], [5.457908, 5.407143, 19.665477], [2.748782, 2.738629, 3.933095], [2.722345, 2.691886, 11.799286], [2.695908, 2.645143, 19.665477], [2.762829, 5.38116, 1.953858], [2.736392, 5.334417, 9.820049], [2.709955, 5.287674, 17.68624], [5.47789, 2.691577, 1.972069], [5.451453, 2.644834, 9.83826], [5.425016, 2.598091, 17.704451], [2.734734, 0.096098, 5.912333], [2.708297, 0.049355, 13.778524], [0.019673, 2.78568, 5.894122], [-0.006764, 2.738937, 13.760313], [-0.033201, 2.692194, 21.626504], [1.307309, 1.253489, 23.495471], [1.307309, 1.253489, 31.302069], [1.307309, 1.253489, 39.108667], [4.069309, 1.251425, 23.671878], [4.069309, 1.251425, 31.478476], [4.069309, 1.251425, 39.285074], [4.142011, 1.379968, 0.088204], [1.309287, 4.015489, 23.495471], [1.309287, 4.015489, 31.302069], [1.309287, 4.015489, 39.108667], [4.071287, 4.013425, 23.671878], [4.071287, 4.013425, 31.478476], [4.071287, 4.013425, 39.285074], [4.143989, 4.141968, 0.088204], [0.051206, 5.395753, 25.535324], [0.051206, 5.395753, 33.341922], [0.051206, 5.395753, 41.14852], [2.56539, 2.633753, 25.535324], [2.56539, 2.633753, 33.341922], [2.56539, 2.633753, 41.14852], [1.307309, 1.253489, 27.575177], [1.307309, 1.253489, 35.381775], [1.307309, 1.253489, 43.188373], [4.069309, 1.251425, 27.398769], [4.069309, 1.251425, 35.205367], [4.069309, 1.251425, 43.011965], [1.309287, 4.015489, 27.575177], [1.309287, 4.015489, 35.381775], [1.309287, 4.015489, 43.188373], [4.071287, 4.013425, 27.398769], [4.071287, 4.013425, 35.205367], [4.071287, 4.013425, 43.011965], [5.32739, 5.395161, 21.632025], [5.32739, 5.395161, 29.438623], [5.32739, 5.395161, 37.245221], [5.32739, 5.395161, 45.051819], [2.813206, 2.633161, 29.438623], [2.813206, 2.633161, 37.245221], [2.813206, 2.633161, 45.051819], [5.451298, 5.395457, 23.583674], [5.451298, 5.395457, 31.390272], [5.451298, 5.395457, 39.19687], [2.689298, 2.633457, 23.583674], [2.689298, 2.633457, 31.390272], [2.689298, 2.633457, 39.19687], [2.762, 2.762, -0.0], [5.451298, 5.395457, 27.486973], [5.451298, 5.395457, 35.293571], [5.451298, 5.395457, 43.100169], [2.689298, 2.633457, 27.486973], [2.689298, 2.633457, 35.293571], [2.689298, 2.633457, 43.100169], [2.691717, 5.39514, 25.535324], [2.691717, 5.39514, 33.341922], [2.691717, 5.39514, 41.14852], [5.448879, 2.63314, 25.535324], [5.448879, 2.63314, 33.341922], [5.448879, 2.63314, 41.14852], [2.686879, 5.395774, 21.632025], [2.686879, 5.395774, 29.438623], [2.686879, 5.395774, 37.245221], [2.686879, 5.395774, 45.051819], [5.453717, 2.633774, 29.438623], [5.453717, 2.633774, 37.245221], [5.453717, 2.633774, 45.051819]]}, "structure_after_relaxing_A": {"symbols": ["O", "O", "O", "O", "O", "O", "O", "O", "O", "O", "O", "O", "O", "O", "O", "O", "O", "O", "O", "O", "O", "O", "O", "O", "O", "O", "O", "O", "O", "O", "O", "O", "O", "Hf", "Hf", "Hf", "Ge", "Ge", "Ge", "Ge", "Ge", "Hf", "Hf", "Hf", "Ca", "Ca", "Ca", "Pb", "Pb", "Pb", "Ca", "Ca", "Pb", "Pb", "Pb", "O", "O", "O", "O", "O", "O", "O", "O", "O", "O", "O", "O", "O", "O", "O", "O", "O", "O", "O", "O", "O", "O", "O", "O", "O", "O", "O", "O", "O", "O", "O", "O", "O", "O", "O", "O", "O", "O", "O", "Ti", "Ti", "Ti", "Ti", "Ti", "Ti", "Ti", "Ti", "Ti", "Ti", "Ti", "Ti", "Ti", "Sr", "Sr", "Sr", "Sr", "Sr", "Sr", "Sr", "Sr", "Sr", "Sr", "Sr", "Sr", "Sr"], "cell": [[5.524, 0.0, 0.0], [0.0, 5.524, 0.0], [-0.072702, -0.128543, 47.003469]], "positions": [[1.099314, 1.524291, 46.826476], [1.291694, 1.519509, 7.696847], [1.252917, 1.481673, 15.565323], [3.859898, 1.197593, 8.142043], [3.819571, 1.131888, 15.994087], [1.594174, 4.218236, 46.82582], [1.611229, 4.232921, 7.590339], [1.596317, 4.194123, 15.463773], [4.179433, 3.911005, 8.035535], [4.16797, 3.845924, 15.891148], [0.334891, 5.428458, 2.087387], [0.320402, 5.397382, 9.915528], [0.260064, 5.345537, 17.769903], [2.520685, 2.919825, 1.933242], [2.475212, 2.864345, 9.749422], [2.46743, 2.800759, 17.594637], [1.200274, 1.396529, 4.124731], [1.16399, 1.363319, 11.970689], [1.157009, 1.280627, 19.804407], [4.019724, 1.126805, 3.666599], [3.992976, 1.082284, 11.505754], [3.989176, 1.025017, 19.430923], [1.474827, 4.342678, 4.257738], [1.451714, 4.301487, 12.092819], [1.375958, 4.182709, 19.861014], [4.301962, 4.068111, 3.787863], [4.2807, 4.020452, 11.627884], [4.230289, 3.984226, 19.53103], [5.146917, 0.033993, 5.830705], [5.124287, -0.013611, 13.683045], [2.99929, 2.563152, 6.004942], [2.969478, 2.519426, 13.849151], [2.874301, 2.585981, 21.69104], [-0.005401, -0.002098, 0.045983], [5.497563, 5.477257, 7.866191], [5.466616, 5.430606, 15.726699], [2.735563, 2.715257, 7.866191], [2.714512, 2.662815, 15.721962], [5.506074, 5.499027, 3.961753], [5.484345, 5.453886, 11.799286], [5.470652, 5.394425, 19.662216], [2.752875, 2.733116, 3.968081], [2.722345, 2.691886, 11.799286], [2.692642, 2.616612, 19.637387], [2.736298, 5.369722, 2.022526], [2.736392, 5.334417, 9.820049], [2.702496, 5.275465, 17.676269], [5.486844, 2.702332, 1.974094], [5.451453, 2.644834, 9.83826], [5.443729, 2.611644, 17.711842], [2.735827, 0.094118, 5.929306], [2.708297, 0.049355, 13.778524], [0.023334, 2.785712, 5.904213], [-0.006764, 2.738937, 13.760313], [-0.046405, 2.755199, 21.681232], [1.345159, 1.195364, 23.536439], [1.307309, 1.253489, 31.302069], [1.333296, 1.215745, 39.093686], [4.091282, 1.252234, 23.764485], [4.069309, 1.251425, 31.478476], [4.096816, 1.265378, 39.285645], [3.806695, 1.11611, 0.266013], [1.290449, 3.977049, 23.500561], [1.309287, 4.015489, 31.302069], [1.284045, 3.977881, 39.077859], [4.038446, 4.033697, 23.728794], [4.071287, 4.013425, 31.478476], [4.045769, 4.028261, 39.271773], [4.348088, 3.838171, 0.071938], [0.074298, 5.367157, 25.55021], [0.051206, 5.395753, 33.341922], [0.076558, 5.360067, 41.117982], [2.543678, 2.632628, 25.562188], [2.56539, 2.633753, 33.341922], [2.542784, 2.64073, 41.12266], [1.324878, 1.226511, 27.594423], [1.307309, 1.253489, 35.381775], [1.321111, 1.236242, 43.144005], [4.087822, 1.255303, 27.398735], [4.069309, 1.251425, 35.205367], [4.092279, 1.265895, 42.915683], [1.298496, 3.988821, 27.606411], [1.309287, 4.015489, 35.381775], [1.307667, 4.000654, 43.189029], [4.058757, 4.014697, 27.411314], [4.071287, 4.013425, 35.205367], [4.057708, 4.022411, 42.959266], [5.263778, 5.382584, 21.613326], [5.322175, 5.393762, 29.445748], [5.32739, 5.395161, 37.245221], [5.260479, 5.418022, 44.985516], [2.821344, 2.622883, 29.447955], [2.813206, 2.633161, 37.245221], [2.87454, 2.56327, 45.012803], [5.44952, 5.484364, 23.586925], [5.451298, 5.395457, 31.390272], [5.45324, 5.44063, 39.179745], [2.705183, 2.701472, 23.632644], [2.689298, 2.633457, 31.390272], [2.685656, 2.682412, 39.186221], [2.733034, 2.755216, -0.013582], [5.454478, 5.448442, 27.490974], [5.451298, 5.395457, 35.293571], [5.444112, 5.470791, 43.049876], [2.688318, 2.687479, 27.508536], [2.689298, 2.633457, 35.293571], [2.691644, 2.701286, 43.071523], [2.69026, 5.443808, 25.570905], [2.691717, 5.39514, 33.341922], [2.688757, 5.44309, 41.111892], [5.454848, 2.688744, 25.562564], [5.448879, 2.63314, 33.341922], [5.450884, 2.684144, 41.108199], [2.686449, 5.437308, 21.682076], [2.689845, 5.413841, 29.452019], [2.686879, 5.395774, 37.245221], [2.687083, 5.459222, 44.961902], [5.451845, 2.650538, 29.450768], [5.453717, 2.633774, 37.245221], [5.450405, 2.699107, 44.936862]]}}, "run_times": ["r²SCAN relaxation of a strained layer in the DFT code, 2 runs (20 atoms): 23 to 38 s each on 16 vCPUs (AMD EPYC).", "r²SCAN bands and permittivity of a strained layer in the DFT code (20 atoms): 263 s on 16 vCPUs (AMD EPYC).", "r²SCAN, HSE06, dielectric-dependent hybrid and spin–orbit levels of a strained layer in the DFT code, 2 runs (20 atoms): 81 to 261 s each on 16 vCPUs (AMD EPYC, Intel Xeon).", "r²SCAN relaxation of a strained layer in the DFT code, 2 runs (20 atoms): 52 to 145 s each on 16 vCPUs (AMD EPYC, Intel Xeon).", "r²SCAN bands and permittivity of a strained layer in the DFT code (20 atoms): 110 s on 16 vCPUs (AMD EPYC).", "r²SCAN relaxation of the superlattice (120 atoms): 558 s on 16 vCPUs (Intel Xeon)."]}